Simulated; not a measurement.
{"formula": "Ag3Ga2Al", "space_group": "Pmmn", "property": "Bader charges", "method": {"name": "r²SCAN, with Bader's analysis of the density", "program": "our DFT code", "known_error": "In our tests on over 100 crystals, our DFT code's and VASP's mean charges of an element differed by 0.01 e in the median, and by about 0.3 e at most, in perchlorates, where our DFT code's match a calculation with all the electrons."}, "notes": ["A Bader charge is not an oxidation state: in a salt it's usually smaller, and in an alloy it also counts how the atoms share the space.", "Our own script averages the atoms' charges, and gives any maximum of the density on a bond between two like atoms of a non-metal or metalloid to those atoms.", "Electrons between the atoms, as in an electride, count as an atom's unless the density has a maximum there."], "values": {"mean_charges_e": {"Ag": -0.33, "Ga": 0.03, "Al": 0.95}, "mean_basin_volumes_Å3": {"Ag": 18.4, "Ga": 16.5, "Al": 12.1}}, "structure": {"origin_choice": 2, "cell": {"a": 4.779, "b": 8.752, "c": 4.796}, "sites": [["Ag", "2a", 0.25, 0.25, 0.1138], ["Ag", "4e", 0.25, 0.5871, 0.0949], ["Ga", "4e", 0.25, 0.0805, 0.5984], ["Al", "2b", 0.25, 0.75, 0.5886]], "relaxed_in": "r²SCAN", "starting_structure": "a calculated one from the Alexandria database"}, "ground_state": {"method": "r²SCAN", "program": "our DFT code", "energy_above_hull_meV_per_atom": 48, "magnetic_order": "none"}, "run_times": {"this_property": ["Our DFT code, r²SCAN single point with Bader charges (12 atoms, 450 k-points): 11 s on 16 vCPUs (AMD EPYC)."]}}